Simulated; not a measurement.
{"formula": "CsMgPdF5", "space_group": "Imma", "property": "orbital make-up of the electronic states", "method": {"name": "r²SCAN, with Löwdin's projections of the states", "program": "our DFT code", "known_error": "In our tests on 61 crystals, our DFT code and VASP agreed within 0.05 eV on a centre and 1 point on a share nine times in ten, but another choice of orbitals often changes a share by 10 to 60% of itself, and typically moves a centre by 0.1 eV, or by 0.3 for an early metal's d and 0.7 for a metal's p."}, "notes": ["Our DFT code projects the states on free atoms' orbitals, made orthogonal by Löwdin's method, and our own script averages over energy, so counts and shares are approximate.", "A shell's centre is the mean energy of the middle 80% of its filled states, over all its element's atoms, and its marks are the means around their 10% and 90% points. Its count includes its share of the bonds, so a formally empty shell has one too.", "What a shell has below the lowest energy that is counted, as in the 2s bands of N, O and F, is left out, so its count can be short.", "Energies are from the valence-band top, and states are counted down to −12 eV, or −17 for Cs 5p. A shell may have gaps between its marks, so its centre is a mean and needn't be a level. Weight in a distant band can pull a mark far out, and the centre too.", "The shares of the highest filled and the lowest empty state are means over any states that are degenerate with them. Those within 0.3 eV can differ, since a flatter band nearby can outweigh that state.", "The rest of the states lies in shells that aren't named, such as most elements' outer s, or in no orbital, as between the atoms. Most metals' empty p shells aren't projected on, so their neighbours' counts and shares take in part of that weight.", "The empty d shell of Cs isn't projected on, so the other atoms' shares take in part of that weight.", "These states are calculated without spin–orbit coupling, which would split Cs 5p.", "The remaining notes are on the crystal's structure and ground state.", "In our tests on compounds of Rh, Ir, Pd, Pt or Au with oxygen or a halogen, the gap in r²SCAN was typically 30 to 50% narrower than HSE06's, which may itself be too wide."], "structure": {"cell": {"a": 6.528, "b": 7.493, "c": 10.544}, "sites": [["Cs", "4e", 0, 0.25, 0.621], ["Mg", "4a", 0, 0, 0], ["Pd", "4c", 0.25, 0.25, 0.25], ["F", "4e", 0, 0.25, 0.9353], ["F", "16j", 0.2241, 0.0627, 0.1201]], "relaxed_in": "r²SCAN", "starting_structure": "a calculated one, made by putting other elements into a structure from the Materials Project or the Crystallography Open Database and relaxing it with the learned potential PET-OMat"}, "values": {"filled_shells": {"Cs 5p": {"electrons_per_atom": 6.0, "centre_eV": -7.19, "lower_mark_eV": -7.6, "upper_mark_eV": -5.6}, "Pd 4d": {"electrons_per_atom": 8.4, "centre_eV": -2.13, "lower_mark_eV": -6.2, "upper_mark_eV": -0.8}, "F 2p": {"electrons_per_atom": 5.7, "centre_eV": -4.6, "lower_mark_eV": -6.5, "upper_mark_eV": -2.8}}, "shares_within_0.3_eV_of_the_valence_band_top_percent": {"Pd 4d": 84, "F 2p": 10, "the rest": 6}, "shares_within_0.3_eV_of_the_conduction_band_bottom_percent": {"Pd 4d": 63, "F 2p": 31, "the rest": 6}, "shares_of_the_highest_filled_state_percent": {"Pd 4d": 83, "F 2p": 11, "the rest": 6}, "shares_of_the_lowest_empty_state_percent": {"Pd 4d": 66, "F 2p": 29, "the rest": 5}}, "ground_state": {"method": "r²SCAN", "program": "our DFT code", "energy_above_hull_meV_per_atom": 7, "magnetic_order": "none"}, "notes_on_the_results": {"notes": ["The highest energy at which Cs 5p holds most of the states is −7.04 eV, with no empty range between that and the next filled states."]}, "run_times": {"this_property": ["Our DFT code, r²SCAN single point with density of states (16 atoms, 5×5×5 k-mesh, 11×11×11 k-mesh for the density of states): 30 s on 16 vCPUs (Intel Xeon)."]}}